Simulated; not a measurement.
{"formula": "Fe2Ru4GaAl", "space_group": "P4/mmm", "property": "Mössbauer parameters", "of": {"nucleus": "99Ru"}, "method": {"name": "r²SCAN", "program": "dft", "known_error": "In our tests its isomer shifts missed 11 measured ones by 0.06 mm/s on average, of a range of 1.9."}, "notes": ["The parameters are for atoms at rest. Velocities are for the γ ray of 89.4 keV. The coupling is eQVzz, for the excited level's tabulated quadrupole moment Q of +231 mb (Stone, IAEA, INDC(NDS)-0833, 2021).", "The hyperfine field rests on the calculated magnetic order, leaves out its orbital and dipolar parts, which can be as large, and isn't given as a value. In our tests on two oxides, with parallel spins, it was 0.9 and 2.9 times the measured one.", "The isomer shift is against Ru metal, from the density at the nucleus by a straight line that is fitted to the measured shifts of 11 sites. Four of those are complex ions, which we calculated in salts of our own choice. We haven't compared this nucleus's calculated couplings with measured ones.", "The gradients are those of the magnetic state, whose order, uneven filling of the orbitals or slight distortion can give a site a gradient or an asymmetry that the structure's symmetry forbids.", "A range runs over a site's atoms, which the magnetic state makes differ.", "The remaining notes are on the crystal's structure and ground state.", "r²SCAN can give a metal moments that are too large, or that the real one lacks, and can choose the wrong order."], "caution": "The crystal's structure or ground state is in some doubt; see the notes after the results.", "values": {"sites": {"Ru": {"isomer_shift_mm_per_s": -0.34, "quadrupole_coupling_mm_per_s": {"from": -0.05, "to": 0.08}, "Vzz_1e21_V_per_m2": {"from": -0.7, "to": 1.09}, "asymmetry": {"from": 0.05, "to": 0.78}, "contact_hyperfine_field_T": null}}}, "structure": {"cell": {"a": 4.204, "c": 5.948}, "sites": [["Fe", "1a", 0, 0, 0], ["Fe", "1d", 0.5, 0.5, 0.5], ["Ru", "4i", 0, 0.5, 0.249], ["Ga", "1b", 0, 0, 0.5], ["Al", "1c", 0.5, 0.5, 0]], "relaxed_in": "r²SCAN", "starting_structure": "a calculated one from the Open Quantum Materials Database"}, "ground_state": {"method": "r²SCAN", "program": "dft", "energy_above_hull_meV_per_atom": 0, "magnetic_order": "antiferromagnetic"}, "notes_on_the_results": {"notes": ["At Ru the calculation gives a contact hyperfine field of size 8.6 to 10.1 T.", "By Löwdin's projections, Ru's d orbitals hold 7.51 electrons, and dxy + dx²−y² − (dxz + dyz)/2 − dz² is +0.05, with z along the axis of Vzz. These counts move charge from anions to cations, so they compare only between sites with like neighbours, and to about 0.03 electron. A positive imbalance makes Vzz more positive, but uneven p orbitals, which aren't counted, often outweigh it.", "The remaining notes are on the crystal's structure and ground state.", "In its magnetic order, a distortion strains the crystal by up to 0.2%, which is averaged out in the structure that is given."]}, "run_times": {"this_property": ["r²SCAN single point with electric field gradients, 2 runs (16 atoms, spin-polarised): 45 s (420 k-points) and 99 s (960 k-points) on 16 vCPUs (AMD EPYC).", "r²SCAN single point (16 atoms, 420 k-points, spin-polarised): 54 s on 16 vCPUs (AMD EPYC).", "Together these used 53 vCPU-minutes."]}}